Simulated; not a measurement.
{"formula": "YScIr2Ge4", "space_group": "Immm", "property": "Mössbauer parameters", "of": {"nucleus": "193Ir"}, "method": {"name": "r²SCAN", "program": "dft", "known_error": "These runs use's own PAW data, which differ from the ground state's."}, "notes": ["Spin–orbit coupling is left out, which can move the gradients at and beside Ir. In our tests it moved some heavy elements' by next to nothing, and Bi's in Bi₂Se₃ by over half.", "The line was fitted to shifts from −2.26 to +0.26 mm/s, so one outside that range may be further off."], "values": {"sites": {"Ir": {"isomer_shift_mm_per_s": 0.28, "quadrupole_splitting_mm_per_s": -2.15, "Vzz_1e21_V_per_m2": -13.5, "asymmetry": 0.46, "Vzz_axis": "at 41° to its shortest bond (to Ge)"}}}, "structure": {"cell": {"a": 4.17, "b": 8.716, "c": 16.069}, "sites": [["Y", "4g", 0, 0.2402, 0], ["Sc", "4i", 0, 0, 0.2053], ["Ir", "8l", 0, 0.2492, 0.3538], ["Ge", "4i", 0, 0, 0.4231], ["Ge", "4j", 0.5, 0, 0.0778], ["Ge", "8l", 0, 0.3488, 0.2048]], "relaxed_in": "r²SCAN", "starting_structure": "a guess, made by putting other elements into another crystal's structure, and relaxing or resizing it with learned potentials"}, "ground_state": {"method": "r²SCAN", "program": "dft", "energy_above_hull_meV_per_atom": 0, "magnetic_order": "none"}, "notes_on_the_results": {"notes": ["The parameters are for atoms at rest. Velocities are for the γ ray of 73 keV. The splitting has the sign of eQVzz, for the ground level's tabulated quadrupole moment Q of +751 mb (Stone, IAEA, INDC(NDS)-0833, 2021).", "By Löwdin's projections in the DFT code, Ir's d orbitals hold 8.11 electrons, and dxy + dx²−y² − (dxz + dyz)/2 − dz² is +0.01, with z along the axis of Vzz. These counts move charge from anions to cations, so they compare only between sites with like neighbours, and to about 0.03 electron. A positive imbalance makes Vzz more positive, but uneven p orbitals, which aren't counted, often outweigh it.", "The isomer shift is against Ir metal, from the density at the nucleus by a straight line that is fitted to the measured shifts of 7 sites. So few sites make the known error itself unsure, and five of them are complex ions, which we calculated in salts of our own choice."]}, "run_times": {"this_property": ["r²SCAN single point with electric field gradients (16 atoms, 640 k-points): 3.7 min on 4 vCPUs (Intel Xeon).", "r²SCAN single point with electric field gradients on a coarser k-mesh as a check (16 atoms, 288 k-points): 49 s on 4 vCPUs (Intel Xeon).", "r²SCAN single point (16 atoms, 288 k-points): 21 s on 16 vCPUs (AMD EPYC).", "Together these used 24 vCPU-minutes."]}}